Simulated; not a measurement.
{"formula": "GeO2", "space_group": "C2/c", "property": "Bader charges", "method": {"name": "r²SCAN, with Bader's analysis of the density", "program": "our DFT code", "known_error": "In our tests on over 100 crystals, our DFT code's and VASP's mean charges of an element differed by 0.01 e in the median, and by about 0.3 e at most, in perchlorates, where our DFT code's match a calculation with all the electrons."}, "notes": ["Sites are numbered by element in the order of the structure's list, and are given only where an element's atoms differ by 0.05 e or more.", "A Bader charge is not an oxidation state: in a salt it's usually smaller, and in an alloy it also counts how the atoms share the space.", "Our own script averages the atoms' charges, and gives any maximum of the density on a bond between two like atoms of a non-metal or metalloid to those atoms.", "The remaining notes are on the crystal's structure and ground state.", "The gap in r²SCAN is typically 20 to 30% too narrow, by our tests."], "values": {"mean_charges_e": {"Ge": 2.58, "O": -1.29}, "charges_of_unlike_sites_e": {"O1": -1.33, "O2": -1.27, "O3": -1.28}, "mean_basin_volumes_Å3": {"Ge": 7.7, "O": 18.2}}, "structure": {"cell": {"a": 11.933, "b": 8.249, "c": 5.044, "beta": 112.31}, "sites": [["Ge", "8f", 0.1391, 0.1152, 0.8149], ["O", "4c", 0.25, 0.25, 0], ["O", "4e", 0, 0.7911, 0.25], ["O", "8f", 0.1525, 0.0711, 0.4895]], "relaxed_in": "r²SCAN", "starting_structure": "a calculated one from the Alexandria database"}, "ground_state": {"method": "r²SCAN", "program": "our DFT code", "energy_above_hull_meV_per_atom": 114, "magnetic_order": "none"}, "notes_on_the_results": {"notes": ["The basins leave out 23% of the cell, where the density is under 0.001 electrons per bohr³.", "The remaining notes are on the crystal's structure and ground state.", "The crystal lies 114 meV per atom above another structure of this formula, one from the Materials Project in space group P4_2/mnm."]}, "run_times": {"this_property": ["Our DFT code, r²SCAN single point with Bader charges (12 atoms, 168 k-points): 18 s on 4 vCPUs (AMD EPYC)."]}}